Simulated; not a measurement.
{"property": "core-level binding energies and their shifts (XPS)", "surface": "hydroxylated monoclinic HfO₂(-111), with 2.3 terminal OH and 2.3 bridging OH per nm²", "species": "SiMe3Cl (chlorotrimethylsilane), after a reaction on the surface. It is split into C3H9Si (bonded to the surface's O) and Cl (bonded to the surface's Hf). Within the adsorbate 1 Si–Cl bond opened. Within the slab 1 Hf–O bond opened and 1 Hf–O bond formed.", "structure_from": "r²SCAN+rVV10 in our DFT code relaxed it, after a search with a learned potential. That search was for the whole adsorbate and met this product on the way, so other products may lie lower, and the barrier to it wasn't calculated. In that functional it lies at -1.88 eV from the clean slab and the free adsorbate.", "series": ["Core levels of the products of the adsorption of trimethylsilyl compounds, Me3SiX, on hydroxylated monoclinic HfO₂(-111), with 2.3 terminal OH and 2.3 bridging OH per nm², changing the group X", "Core levels of the products of the adsorption of the methylchlorosilanes on hydroxylated monoclinic HfO₂(-111), with 2.3 terminal OH and 2.3 bridging OH per nm², changing the number of Cl", "Core levels of the products of the adsorption of SiMe3Cl on hydroxylated crystalline oxides, changing the oxide", "Core levels of the products of the adsorption of SiMe3Cl on hydroxylated HfO₂, changing its form and face", "Core levels of the products of the adsorption of SiMe3Cl on the metals, nitrides and oxides that meet in selective deposition, changing the surface", "Core levels of the products of the adsorption of SiMe3Cl on monoclinic HfO₂(-111), changing how the surface is ended"], "slab": "The slab was cut from the bulk crystal, with 3 trilayers, of which the lowest is held. Water was split on it, at places that were sought with the learned potential PET-MAD and ranked in r²SCAN+rVV10. Its back has the same ending, which is held too. Here its cell has 21 H, 78 O, 36 Hf, Si, 3 C and Cl in all, on 1.31 nm², which makes 0.76 of the added species per nm². A terminal OH can lean over to bridge two Hf at almost no change of energy, so an adsorbate can move it. On the like face of ZrO₂ every OH is bridging.", "definition": "A binding energy is the energy that takes one electron out of that atom's core shell, with the other electrons relaxed and the nuclei held, as in the main line of an X-ray photoelectron spectrum (XPS). It counts from the clean face's vacuum level, with the substrate's own lines held where they are on the clean face, as spectra are aligned in practice. A measured spectrum counts from the sample's Fermi level, and so lies several eV lower, so it's the distances between the lines here, the substrate's included, that compare with one. A shift is this line less the other, so that a positive one is a higher binding energy. Its initial-state part is the change in the depth of the shell's Kohn–Sham level without a hole, and its final-state part is the rest, which is negative where the hole is better screened. Satellites, multiplets and vibrations are left out.", "method": "Plane-wave PAW DFT in VASP 6.6.1, in r²SCAN, HSE06 and PBEsol, all on that one structure, with a cutoff of 450 eV, real-space projectors, Gaussian smearing of 0.05 eV, the Γ point, and the Coulomb kernel cut off across the vacuum. The PAW files are H, O, Hf_sv_GW, Si_GW, C and Cl_GW. Each energy is the difference of two self-consistent total energies, with and without the hole (ΔSCF). The hole is spherical and has no spin, and the rest of the core is frozen. The runs have no spin. The electron leaves the slab. Our own classical correction turns the thin slab, with a hole in every cell, into a thick solid with one hole. It treats the hole as a charge in a layered dielectric (after Komsa and Pasquarello, Phys. Rev. Lett. 110, 095505, 2013), whose permittivity is the slab's own answer to a field in r²SCAN. With a hole the bands' fillings are held, with few or no empty bands, so VASP's warnings of too few bands and of their order are expected. The energy is minimised until a step gains under 3 meV, or for at most 16 steps (twice, if those still gain over 30), in PBEsol from the ground state's orbitals, and then in each other functional from the last one's. That aims at the state which grows out of the ground state, though where the hole pulls an empty level down, electrons can drift into it. Charges are Bader's, from critic2, and count the hole's own. They're only a rough guide to a shift, since a hole makes its atom's basin swell, and the border between two atoms of one element moves easily. So a species' gain of Bader electrons overstates what the hole draws from the slab, most of all where its atom is bonded to the surface. A bond here is a distance within about 0.4 Å of the sum of two covalent radii. For H that is 0.3 Å, so a line's fragment may be named without an H that bridges to the surface.", "scale": "The calculation gives only differences, so each functional is made to match one measured line of each element, which no shift depends on: Si 2p3/2 at 107.1 eV in SiH4 gas (our estimate from the 107.3 eV that Ozaki et al., 2016 give for Si 2p, which we take for the doublet's centre); Cl 2p3/2 at 207.39 eV in HCl gas (as given by Beach, 1985); C 1s at 290.84 eV in CH4 gas (as given by Wang and Chong, 2025); Hf 4f7/2 at 14.2 eV from the Fermi level in hafnium (as given by the X-Ray Data Booklet), with HSE06 made to match r²SCAN on HfCl4 gas instead; O 1s at 539.9 eV in H2O gas (as given by Ozaki et al., 2016). ", "known_errors": "Our lab check was on OH, water and small molecules on oxides, half of them on TiO₂. r²SCAN missed 14 measured shifts between two lines of one element in one sample by 0.30 eV on average, or 11% of their mean size (HSE06 by 0.31 eV and PBEsol by 0.29 eV), and by 1.1 at most, and had the right sign in 14 of the 14 of 0.2 eV or more. It missed 4 distances between lines of unlike elements by 0.34 eV on average, or 0.16% (HSE06 by 0.26 eV and PBEsol by 0.53 eV), and by 0.5 at most. That met our own marks. It had no case like this one, with such a species on this sort of substrate, so these values' errors may be larger. A transition metal's own line in a compound is less sure: r²SCAN missed 6 measured shifts of Ti, Cr, Fe and Co between gases by 0.45 eV on average, or 18% (HSE06 by 0.30 eV). The scale of Hf is set in a metallic crystal, and carries over to other materials less well. On such scales r²SCAN's binding energies of gases were off from measurements by -0.1 to +0.1 eV for Sn, -1.2 to -0.3 eV for Ti, -1.1 to -0.3 eV for Cr, +0.3 to +0.4 eV for Fe and +0.2 to +0.9 eV for Co (at most 0.3%), and no other element was tested. A distance between such a line and another element's has that error too, and shifts between like compounds should be surer. On the molecules by which we chose the PAW files, r²SCAN's shifts differed on average from those of all-electron PySCF, whose whole core relaxes, by 0.18 eV for Si (7%; 6 molecules; 0.11 eV in the final-state part alone), 0.09 eV for Cl (3%; 7 molecules; 0.03 eV in the final-state part alone), 0.05 eV for C (1%; 10 molecules; 0.03 eV in the final-state part alone), 0.04 eV for Hf (2%; 3 molecules; 0.25 eV in the final-state part alone) and 0.03 eV for O (2%; 8 molecules; 0.05 eV in the final-state part alone). In tests on a few insulators and semiconductors, a line moved by 0.03 eV on average and 0.16 at most with the holes twice as far apart, at the same coverage (21 holes, in PBEsol); by 0.03 eV on average and 0.10 at most with a thicker slab (9 holes, in PBEsol); by 0.01 eV on average and 0.08 at most with a finer k-mesh (15 holes, in PBEsol); by 0.03 eV on average and 0.13 at most with a cutoff of 600 eV and exact projectors (9 holes, in r²SCAN). Between our thin slabs of one compound, the distance of the substrate's own lines from each other varies by up to about 0.4 eV (0.7 in SrTiO₃). No shift of a surface species from a free molecule was checked against measurements, and such a one also has the error of the face's vacuum level. The lines are for this coverage, and include the field of the species in the other cells. In three PBEsol tests outside metals, a quarter of the coverage moved a line by 0.14 to 0.37 eV, or 14 to 27% of the species' change to the vacuum level. A line also depends on its structure: bonds 0.02 Å shorter moved one molecule's Hf 4f by 0.22 eV.", "substrate": {"about": "Its own lines are of a hole on one atom near the clean slab's middle, which is only 5 Å under its outermost atoms, moved by their initial-state shifts to the mean of that element's atoms there.", "binding_energy_eV": {"Hf 4f7/2": {"r²SCAN": 21.33, "HSE06": 21.31, "PBEsol": 20.97}, "O 1s": {"r²SCAN": 535.2, "HSE06": 535.2, "PBEsol": 535.35}}, "standard_deviation_of_those_atoms'_levels_in_r²SCAN_eV": {"Hf": 0.05, "O": 0.21}, "electronic_permittivity_in_the_slab's_middle_in_r²SCAN": 4.5, "change_of_the_vacuum_level_from_the_clean_face's_in_r²SCAN_eV": -0.33}, "lines": [{"line": "Si 2p3/2", "atom": "Si1", "which_is": "Si in C3H9Si, bonded to 3 C, and to O of the surface", "atoms_like_it_with_itself": 1, "bond_lengths_ang": {"C": [1.85, 1.86, 1.86], "surface O": [1.72]}, "height_over_the_clean_face's_outermost_heavy_atom_ang": 2.0, "binding_energy_eV": {"r²SCAN": 106.27, "HSE06": 106.3, "PBEsol": 106.2}, "shifts": [{"from": "free SiMe3Cl's Si bonded to 3 C and Cl", "eV": {"r²SCAN": -0.65, "HSE06": -0.64, "PBEsol": -0.69}, "initial-state_part_in_r²SCAN_eV": 0.19, "final-state_part_in_r²SCAN_eV": -0.84}], "in_r²SCAN": {"bader_charge_without_and_with_the_hole_e": [2.88, 2.13], "species'_gain_of_bader_electrons_with_the_hole": 0.23, "correction_for_the_hole's_images_already_included_eV": 2.91}}, {"line": "Cl 2p3/2", "atom": "Cl2", "which_is": "Cl, bonded to Hf of the surface", "atoms_like_it_with_itself": 1, "bond_lengths_ang": {"surface Hf": [2.52]}, "hydrogen_bonds": ["accepted from O, 2.26 Å from the H"], "height_over_the_clean_face's_outermost_heavy_atom_ang": 0.5, "binding_energy_eV": {"r²SCAN": 203.21, "HSE06": 203.2, "PBEsol": 203.25}, "shifts": [{"from": "free SiMe3Cl's Cl bonded to Si", "eV": {"r²SCAN": -2.11, "HSE06": -2.1, "PBEsol": -2.08}, "initial-state_part_in_r²SCAN_eV": -0.56, "final-state_part_in_r²SCAN_eV": -1.55}], "in_r²SCAN": {"bader_charge_without_and_with_the_hole_e": [-0.73, 0.03], "species'_gain_of_bader_electrons_with_the_hole": 0.21, "correction_for_the_hole's_images_already_included_eV": 2.59}}, {"line": "C 1s", "atom": "C3", "which_is": "C in C3H9Si, bonded to 3 H and Si", "atoms_like_it_with_itself": 3, "bond_lengths_ang": {"H": [1.09, 1.09, 1.09], "Si": [1.86]}, "height_over_the_clean_face's_outermost_heavy_atom_ang": 2.6, "binding_energy_eV": {"r²SCAN": 289.29, "HSE06": 289.32, "PBEsol": 289.31}, "shifts": [{"from": "free SiMe3Cl's C bonded to 3 H and Si", "eV": {"r²SCAN": -0.86, "HSE06": -0.85, "PBEsol": -0.89}, "initial-state_part_in_r²SCAN_eV": 0.03, "final-state_part_in_r²SCAN_eV": -0.89}], "in_r²SCAN": {"bader_charge_without_and_with_the_hole_e": [-0.73, -1.4], "species'_gain_of_bader_electrons_with_the_hole": 0.1, "range_of_the_like_atoms'_initial-state_shifts_from_this_one_eV": [-0.06, 0.09], "correction_for_the_hole's_images_already_included_eV": 2.99}}, {"line": "Hf 4f7/2", "atom": "Hf4", "which_is": "surface Hf bonded to 6 O, and to Cl of the species", "atoms_like_it_with_itself": 1, "bond_lengths_ang": {"O": [2.07, 2.13, 2.14, 2.15, 2.17, 2.24], "species Cl": [2.52]}, "height_over_the_clean_face's_outermost_heavy_atom_ang": -2.0, "binding_energy_eV": {"r²SCAN": 21.42, "HSE06": 21.41, "PBEsol": 21.05}, "shifts": [{"from": "the substrate's own line", "eV": {"r²SCAN": 0.1, "HSE06": 0.1, "PBEsol": 0.08}, "initial-state_part_in_r²SCAN_eV": 0.08, "final-state_part_in_r²SCAN_eV": 0.02}], "in_r²SCAN": {"bader_charge_without_and_with_the_hole_e": [2.62, 2.74], "correction_for_the_hole's_images_already_included_eV": 2.37}}, {"line": "O 1s", "atom": "O5", "which_is": "surface O bonded to H and Hf, and to Si of the species", "atoms_like_it_with_itself": 1, "bond_lengths_ang": {"H": [0.97], "Hf": [2.22], "species Si": [1.72]}, "height_over_the_clean_face's_outermost_heavy_atom_ang": 0.6, "binding_energy_eV": {"r²SCAN": 538.2, "HSE06": 538.17, "PBEsol": 538.13}, "shifts": [{"from": "the substrate's own line", "eV": {"r²SCAN": 3.0, "HSE06": 2.98, "PBEsol": 2.78}, "initial-state_part_in_r²SCAN_eV": 1.56, "final-state_part_in_r²SCAN_eV": 1.44}], "in_r²SCAN": {"bader_charge_without_and_with_the_hole_e": [-1.45, -0.91], "correction_for_the_hole's_images_already_included_eV": 2.7}}, {"line": "Hf 4f7/2", "atom": "Hf6", "which_is": "surface Hf bonded to 7 O", "atoms_like_it_with_itself": 1, "bond_lengths_ang": {"O": "2.05 to 2.27"}, "height_over_the_clean_face's_outermost_heavy_atom_ang": -1.6, "binding_energy_eV": {"r²SCAN": 21.55, "HSE06": 21.54, "PBEsol": 21.17}, "shifts": [{"from": "the substrate's own line", "eV": {"r²SCAN": 0.22, "HSE06": 0.23, "PBEsol": 0.2}, "initial-state_part_in_r²SCAN_eV": 0.1, "final-state_part_in_r²SCAN_eV": 0.12}], "in_r²SCAN": {"bader_charge_without_and_with_the_hole_e": [2.69, 2.84], "correction_for_the_hole's_images_already_included_eV": 2.39}}], "agreement_of_the_functionals": {"shifts_whose_sign_they_agree_on": 5, "shifts_whose_sign_they_disagree_on": 0, "other_shifts_within_0.1_eV_of_zero_in_one_or_more": 1, "their_mean_span": "0.07 eV, or 6% of the shifts' mean size"}, "clean_face's_top_atoms'_binding_energies_in_r²SCAN_eV": ["O bonded to H and Hf, 0.0 Å deep: 535.96", "Hf bonded to 7 O, 1.9 Å deep: 21.28", "Hf bonded to 7 O, 2.2 Å deep: 21.59", "O bonded to H and 2 Hf, 0.6 Å deep: 536.22", "O bonded to 3 Hf, 1.3 Å deep: 534.75", "O bonded to 3 Hf, 1.2 Å deep: 535.15", "Hf bonded to 6 O, 1.9 Å deep: 21.52", "O bonded to 4 Hf, 2.8 Å deep: 535.51", "O bonded to 3 Hf, 2.0 Å deep: 534.75", "O bonded to 3 Hf, 1.7 Å deep: 535.11", "O bonded to 3 Hf, 3.2 Å deep: 535.19"], "structure": {"about": "In Å, with z along the outward normal. The atoms with lines are numbered, and the rest of the species and the slab's nearest atoms follow.", "cell_ang": [[11.87, 0.0, 0.0], [-4.945, 11.033, 0.0], [0.0, 0.0, 25.0]], "atoms": ["Si1 0.00 0.00 0.00", "Cl2 -3.38 -0.94 -1.49", "C3 1.68 0.56 0.58", "Hf4 -3.02 -0.65 -3.97", "O5 -0.44 0.94 -1.38", "Hf6 -0.03 0.88 -3.56", "C 0.01 -1.79 -0.46", "H 0.75 -1.98 -1.25", "H 0.30 -2.39 0.41", "H -0.98 -2.12 -0.79", "H 2.47 0.14 -0.03", "H 1.77 1.64 0.56", "H 1.83 0.23 1.61", "C -1.29 0.43 1.27", "H -2.29 0.17 0.92", "H -1.11 -0.12 2.19", "H -1.27 1.49 1.52", "H -1.03 1.68 -1.22", "O 1.21 2.46 -3.93", "O 0.96 -0.08 -5.10", "O -5.01 -1.22 -3.97", "O -2.64 -2.64 -4.62", "O -1.01 -1.08 -3.41", "O -1.81 0.96 -4.76", "O -4.13 1.18 -3.77", "O 1.75 0.07 -2.63", "O -3.39 -0.64 -6.18", "H -4.14 -2.98 -2.08", "O -1.14 2.81 -3.12", "H 2.24 0.83 -2.22", "O 1.47 -2.52 -3.71", "O 2.95 2.41 -1.97", "H 3.76 2.37 -1.45", "Hf -0.55 -3.08 -3.89", "O -4.64 -3.63 -2.60", "Hf 2.70 -0.93 -4.22", "Hf -6.14 0.60 -3.90", "Hf -2.27 -2.49 -6.72", "O -2.67 6.08 -1.97", "Hf -2.90 2.78 -4.21", "Hf 0.12 4.30 -3.91"]}, "run_times": ["the ground state of a slab in VASP, in PBEsol and then r²SCAN and then HSE06, with its answer to a field (140 atoms): 5,361 s on 16 vCPUs (AMD EPYC).", "a core hole of a slab in VASP, in PBEsol and then r²SCAN and then HSE06, 6 runs (140 atoms): 2,307 to 3,051 s each on 16 vCPUs (AMD EPYC, Intel Xeon)."]}